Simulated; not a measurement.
{"material": "amorphous Ge₃₆S₆₄", "family": "selector and phase-change alloys", "design": {"base": "S", "second": "Ge", "second_percent": 36, "third": null, "third_percent": 0, "fourth": null, "fourth_percent": 0}, "nominal_atomic_percent": {"Ge": 36.0, "S": 64.0}, "method": "One cell of this glass, which learned potentials quenched from the melt and DFT then relaxed. One cell's values scatter about the glass's. The melts were cooled under a load, which was chosen to bring six trial glasses near their measured densities. So fast a quench leaves more disorder than a real glass has, and the composition may really crystallise or unmix. VASP then calculated the cells in r²SCAN+rVV10 at one k-point, without spin. A cell counts as relaxed if no force is over 0.15 eV/Å. A learned potential proposes how the ions follow a strain or a field, and directions in which it slides are pinned. That can leave one cell's modulus a fifth too high. The moduli are Voigt's averages, an upper bound. Neighbours are counted within 0.4 Å of the sum of their covalent radii but not across four-membered rings, and their means are over the atoms. The mean bond length averages each kind of bond's median. The formation energy is from the elements' crystals and molecules, whose runs had their own cutoff and k-meshes, with no correction. The electrons' responses are plain r²SCAN's. The spectrum is of independent electrons on a finer mesh, with the empty bands raised by HSE06's shift. Tauc's line is fitted where α is 100,000 to 400,000 per cm. The index is at 1550 nm, from that spectrum alone. The index leaves out the defects' absorption, below the Tauc gap or under 0.25 eV in r²SCAN. A nearly gapless cell's index can be a fifth from the others'.", "check_against_measurements": {"summary": "Against measurements on chalcogenide films and glasses, this method's mean error, and its root-mean-square error in a change, were: density 3% low and 4% (32 cases, and 1 with no value); Young's modulus 14% low and 20% (32 cases); index 7% high and 11% (18 cases); dielectric constant κ 4% high and 24% (8 cases, and 2 with no value); Tauc gap 22% low and 29% (27 cases). Over amorphous materials of all sorts, they were 1% high and 2% for 50 bond lengths, and 1% high and 13% for 53 coordination numbers. Between like materials the Tauc gap did no better than predicting no change. There were too few cases to judge dielectric constant κ. No formation energy or thermal conductivity was compared.", "properties": {"density": {"bar": "met", "least_change_taken_as_resolved": "10%"}, "Young's modulus": {"bar": "missed, with an error in a change of 20%, against a bar of 13% and 44% for predicting no change", "least_change_taken_as_resolved": "22%"}, "refractive index": {"bar": "missed, with an error in a change of 11%, against a bar of 3.5% and 22% for predicting no change", "least_change_taken_as_resolved": "13%"}, "mean bond length": {"bar": "missed, with an error in a change of 2.7% among films, against a bar of 2% and 22% for predicting no change", "least_change_taken_as_resolved": "4%"}, "mean coordination number": {"bar": "missed, with an error in a change of 13% (15% among films), against a bar of 10% and 69% for predicting no change", "least_change_taken_as_resolved": "17%"}}, "failed": {"Tauc gap, between like materials": "an error in a change of 29%, against a bar of 9% and 24% for predicting no change"}}, "atoms_in_the_cell": {"Ge": 36, "S": 64}, "density_g_per_cm3": 2.946, "youngs_modulus_gpa": 19.923, "mean_coordination": 2.7, "mean_bond_length_angstrom": 2.247, "formation_energy_ev_per_atom": -0.276, "static_dielectric_constant": 7.162, "refractive_index": 2.21, "tauc_gap_ev": 2.32, "bulk_modulus_gpa": 15.325, "shear_modulus_gpa": 7.762, "electronic_dielectric_constant": 4.906, "hse06_gap_between_levels_at_gamma_ev": 1.939, "failures": [], "structure_from_the_learned_potential": {"cubic_cell_side_angstrom": 13.812, "positions_angstrom": {"Ge": [[13.43, 2.068, 5.248], [2.902, 4.021, 5.617], [5.655, 1.281, 9.891], [8.856, 12.983, 1.235], [10.372, 10.589, 4.093], [11.166, 11.687, 7.444], [13.358, 1.119, 13.409], [1.853, 7.092, 13.215], [5.255, 3.097, 3.639], [1.156, 7.776, 5.245], [13.118, 5.348, 5.018], [2.732, 0.095, 13.007], [2.175, 3.508, 12.724], [9.979, 2.312, 13.352], [0.359, 5.448, 10.503], [6.281, 7.587, 8.258], [8.268, 7.906, 3.464], [8.575, 4.838, 12.568], [6.996, 10.289, 10.155], [9.923, 9.749, 0.777], [0.78, 12.28, 1.39], [6.148, 4.328, 7.386], [4.89, 10.538, 7.405], [3.014, 1.45, 5.458], [10.979, 0.881, 7.17], [11.014, 7.709, 11.483], [11.5, 9.932, 9.195], [7.442, 12.656, 7.899], [0.099, 8.473, 8.529], [11.976, 3.829, 7.958], [6.971, 7.216, 11.547], [2.091, 9.265, 2.342], [7.378, 5.121, 3.569], [3.901, 0.122, 7.368], [2.81, 10.479, 13.189], [6.716, 11.26, 2.905]], "S": [[2.548, 13.616, 1.379], [0.483, 3.029, 0.319], [12.02, 11.217, 5.426], [4.905, 10.829, 9.589], [9.375, 5.981, 3.12], [11.768, 7.999, 8.095], [4.494, 1.062, 3.773], [9.86, 11.717, 13.516], [6.606, 3.388, 9.286], [8.888, 6.242, 10.785], [11.36, 1.301, 5.028], [6.989, 9.377, 12.184], [13.042, 7.391, 4.165], [7.842, 9.301, 1.706], [6.25, 7.018, 3.817], [12.096, 4.817, 9.926], [7.5, 6.084, 7.185], [10.172, 2.532, 8.352], [3.987, 4.851, 7.39], [6.811, 11.155, 6.431], [11.527, 1.341, 12.117], [11.496, 9.885, 2.354], [0.653, 10.915, 13.453], [8.176, 2.688, 12.08], [3.242, 5.339, 13.488], [1.097, 0.485, 4.789], [9.361, 13.087, 6.718], [3.895, 12.175, 12.202], [9.607, 1.26, 1.494], [8.937, 12.291, 3.467], [1.695, 3.688, 10.548], [13.598, 3.665, 3.678], [13.696, 6.337, 12.469], [11.303, 5.103, 6.256], [6.665, 12.739, 1.126], [0.943, 10.987, 3.22], [3.732, 4.696, 3.658], [3.88, 2.007, 12.757], [12.423, 13.389, 8.203], [1.48, 6.897, 9.247], [3.257, 11.882, 6.696], [6.899, 3.484, 5.284], [1.145, 9.351, 6.765], [6.686, 3.642, 2.041], [7.998, 8.897, 8.748], [2.875, 8.638, 11.933], [0.016, 2.696, 7.397], [6.199, 0.639, 7.466], [3.896, 9.976, 1.282], [10.435, 7.814, 13.741], [0.832, 0.225, 11.848], [3.353, 1.003, 9.275], [10.247, 9.867, 10.976], [1.233, 5.656, 6.214], [2.979, 8.188, 4.083], [6.806, 5.948, 13.374], [0.86, 7.739, 1.288], [5.304, 6.847, 10.111], [9.177, 9.017, 5.152], [10.362, 4.47, 0.045], [13.632, 10.264, 9.818], [12.808, 13.62, 1.368], [4.689, 8.389, 6.894], [8.093, 12.257, 9.981]]}}, "structure_relaxed_by_dft": {"cubic_cell_side_angstrom": 13.804, "positions_angstrom": {"Ge": [[13.473, 2.208, 5.246], [2.644, 3.962, 5.381], [5.413, 1.245, 9.797], [8.888, 12.932, 1.208], [10.441, 10.563, 4.078], [10.568, 11.461, 7.415], [13.351, 1.05, 13.439], [1.874, 7.056, 13.318], [5.4, 2.811, 3.548], [0.907, 7.874, 5.474], [12.935, 5.53, 5.142], [2.75, 0.038, 13.093], [2.178, 3.468, 12.819], [9.989, 2.291, 13.288], [0.513, 5.455, 10.496], [6.365, 7.599, 8.159], [8.232, 7.856, 3.411], [8.618, 4.837, 12.469], [7.137, 10.362, 10.005], [9.913, 9.699, 0.745], [0.772, 12.242, 1.493], [6.041, 4.358, 7.244], [4.969, 10.569, 7.358], [3.158, 1.485, 5.392], [10.761, 0.91, 7.148], [11.128, 7.761, 11.406], [11.739, 10.086, 9.149], [7.575, 12.817, 7.67], [0.298, 8.484, 8.754], [11.973, 3.876, 7.952], [7.076, 7.262, 11.441], [2.038, 9.197, 2.511], [7.394, 5.019, 3.506], [3.713, 0.036, 7.288], [2.842, 10.427, 13.331], [6.746, 11.286, 2.915]], "S": [[2.537, 13.601, 1.484], [0.471, 2.961, 0.394], [11.925, 11.232, 5.487], [4.995, 10.813, 9.559], [9.379, 5.948, 3.104], [11.995, 7.93, 8.362], [4.801, 0.734, 3.93], [9.831, 11.654, 13.441], [6.427, 3.342, 9.142], [8.957, 6.224, 10.685], [11.421, 1.399, 5.051], [7.14, 9.435, 12.056], [12.856, 7.562, 4.23], [7.825, 9.251, 1.648], [6.227, 6.909, 3.735], [12.235, 4.856, 9.939], [7.554, 6.029, 7.156], [10.214, 2.627, 8.466], [3.977, 4.998, 7.032], [6.879, 11.185, 6.364], [11.572, 1.307, 12.086], [11.51, 9.91, 2.281], [0.678, 10.881, 13.539], [8.226, 2.683, 11.961], [3.221, 5.28, 13.665], [1.127, 0.609, 4.739], [8.825, 0.205, 6.293], [3.941, 12.102, 12.316], [9.626, 1.234, 1.441], [8.957, 12.26, 3.418], [1.81, 3.652, 10.628], [13.479, 3.897, 3.729], [13.746, 6.354, 12.449], [11.093, 5.079, 6.289], [6.687, 12.747, 1.1], [0.885, 10.957, 3.33], [3.834, 4.299, 3.407], [3.886, 1.962, 12.848], [11.844, 13.208, 8.281], [1.769, 6.912, 9.376], [3.253, 11.742, 6.612], [6.997, 3.45, 5.21], [1.079, 9.508, 6.922], [6.898, 3.478, 1.98], [8.107, 8.898, 8.643], [2.983, 8.588, 12.078], [0.039, 2.782, 7.399], [5.924, 0.578, 7.509], [3.865, 9.937, 1.474], [10.486, 7.805, 13.682], [0.861, 0.137, 11.907], [3.108, 0.803, 9.252], [10.39, 9.875, 10.932], [0.793, 5.945, 6.576], [2.787, 8.057, 4.256], [6.862, 5.984, 13.271], [0.812, 7.726, 1.353], [5.378, 6.916, 10.043], [9.141, 9.007, 5.068], [10.379, 4.448, 13.799], [0.039, 10.195, 10.116], [12.765, 13.55, 1.404], [4.783, 8.421, 6.806], [8.184, 12.362, 9.793]]}}, "run_times": ["melt and quench on a learned NEP in LAMMPS, and an anneal on PET-MAD-S 1.6, 6 runs (100 atoms): 823 to 1,492 s each on 4 vCPUs (AMD EPYC).", "r²SCAN+rVV10 relaxation in VASP, 6 runs (100 atoms): 269 to 1,756 s each on 16 vCPUs (AMD EPYC).", "r²SCAN response to a field in VASP, 4 runs (100 atoms): 1,073 to 2,188 s each on 16 vCPUs (AMD EPYC).", "r²SCAN+rVV10 force constants in VASP, 4 runs (100 atoms): 443 to 595 s each on 16 vCPUs (AMD EPYC).", "r²SCAN+rVV10 elastic constants in VASP, 6 runs (100 atoms): 751 to 1,053 s each on 16 vCPUs (AMD EPYC).", "HSE06 levels in VASP, 4 runs (100 atoms): 135 to 181 s each on 16 vCPUs (AMD EPYC, Intel Xeon).", "r²SCAN optical spectrum in VASP, 4 runs (100 atoms): 428 to 821 s each on 16 vCPUs (AMD EPYC, Intel Xeon)."]}